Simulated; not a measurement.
{"formula": "FeIr2", "space_group": "I4/mmm", "property": "relaxed structure and formation energy", "method": {"name": "r²SCAN", "program": "dft", "known_error": "On magnetic metals in our tests, it missed measured formation enthalpies by 0.08 eV per atom and volumes by 2% on average. Its competing phases and elements may have used any of our builds. Put on one zero, their energies agreed within 0.13 meV per atom in nine of ten, but about one magnetic run in fifty ended in another state."}, "notes": ["A learned potential took the relaxation's first steps, and DFT finished it. No distortion of lower symmetry was looked for, except any that an order of spins or orbitals brings, so the crystal may be unstable against one.", "The values with spin–orbit coupling rest on a further run, with no atom moved and the spins started along c. All the others leave it out.", "The hull is built from a list of measured and predicted phases of these elements, in the same method. Most of those were relaxed by a learned potential and then loosely by DFT, which in a few left the potential's cell as it was.", "In our tests the cohesive energies of 22 transition metals missed by 0.4 eV per atom on average, and a compound carries its elements' errors in proportion.", "The states at the Fermi level are averaged over about 0.1 eV.", "The formation energy is relative to ferromagnetic bcc Fe and fcc Ir.", "r²SCAN puts the magnetic metals Cr, Fe and Co too low in energy beside many of their compounds, so one that has been made can seem unstable, most of all where that element is among its competing phases. In our tests, the formation energies of CoSb, Co₂P, Zr₂Co, HfCo₂, FeGe, FeSi and Cr₃Si lay about 0.1 to 0.2 eV per atom above measured ones, but those of Pt's alloys with Cr or Fe (CrPt₃, FePt, FePt₃ and Fe₃Pt) lay about as far below.", "r²SCAN can give a metal moments that are too large, or that the real one lacks, and can choose the wrong order."], "structure": {"cell": {"a": 2.722, "c": 10.957}, "sites": [["Fe", "2a", 0, 0, 0], ["Ir", "4e", 0, 0, 0.3379]], "relaxed_in": "r²SCAN", "before_relaxation": {"source": "a calculated one from the Alexandria database", "space_group": "I4/mmm", "cell": {"a": 2.713, "c": 11.099}, "sites": [["Fe", "2a", 0, 0, 0], ["Ir", "4e", 0, 0, 0.3383]]}}, "values": {"formation_energy_eV_per_atom": -0.073, "energy_above_hull_meV_per_atom": 70, "cohesive_energy_eV_per_atom": 6.38, "band_gap_eV": 0.0, "states_at_fermi_level_per_eV_per_atom": 0.85, "unenhanced_sommerfeld_coefficient_mJ_per_K2_per_mol_of_atoms": 2.0, "density_g_per_cm3": 18.01, "volume_Å3_per_atom": 13.53, "magnetic_order": "antiferromagnetic", "kind_of_order_is_decided_in_this_method": true, "net_moment_μB_per_formula_unit": 0.0, "formation_energy_with_spin_orbit_eV_per_atom": -0.078, "band_gap_with_spin_orbit_eV": 0.0, "states_at_fermi_level_with_spin_orbit_per_eV_per_atom": 0.81, "dimensions_of_bonding": 3, "is_polar": false, "nearest_neighbours_Å": {"Fe–Ir": 2.62}, "neighbours": {"Fe": "8 Ir at 2.62 Å and 4 Fe at 2.72 Å [cuboctahedron]", "Ir": "4 Fe at 2.62 Å and 8 Ir at 2.72 Å [cuboctahedron]"}, "lowest_mixture_of_other_formulas": [{"formula": "FeIr", "space_group": "Pm-3m", "share_of_atoms": 0.556, "formation_energy_eV_per_atom": -0.2, "structure_is_by_analogy": true}, {"formula": "FeIr7", "space_group": "Fm-3m", "share_of_atoms": 0.444, "formation_energy_eV_per_atom": -0.071, "structure_is_from": "Alexandria"}], "energy_above_that_mixture_meV_per_atom": 70}, "notes_on_the_results": {"notes": ["Another structure of this formula, one from Alexandria in space group C2/m, lies 20 meV per atom below the crystal. That structure has a formation energy of −0.093 eV per atom and 13.6 Å³ per atom, and is listed with 6 atoms in its primitive cell. On its own mesh of k-points, that structure's gap is zero in r²SCAN."]}, "run_times": {"relaxation_and_ground_state": ["The learned potential PET-OMat, first guess at the structure, which DFT may not use (3 atoms): 8 s on 4 vCPUs (Intel Xeon).", "r²SCAN single point, 10 runs: from 4 s (3 atoms, 1,125 k-points, light settings) to 22 s (6 atoms, 1,050 k-points, spin-polarised) on 4 vCPUs (AMD EPYC), summing to 2.0 min.", "r²SCAN single point, 2 runs (12 atoms, 288 k-points, spin-polarised, light settings): 11 to 13 s each on 16 vCPUs (AMD EPYC).", "r²SCAN relaxation (3 atoms, 1,125 k-points, spin-polarised, 6 steps): 14 s on 4 vCPUs (AMD EPYC).", "r²SCAN relaxation, 4 runs (spin-polarised): from 8 s (6 atoms, 480 k-points, 6 steps) to 26 s (12 atoms, 288 k-points, 6 steps) on 16 vCPUs (AMD EPYC), summing to 72 s.", "r²SCAN single point with band energies (6 atoms, 1,050 k-points, bands at 436 k-points, spin-polarised): 10 s on 16 vCPUs (AMD EPYC).", "r²SCAN single point with density of states (6 atoms, 288 k-points, 2,304-point k-mesh for the density of states, spin-polarised): 16 s on 16 vCPUs (AMD EPYC).", "r²SCAN+SOC single point with density of states (6 atoms, 288 k-points, 2,304-point k-mesh for the density of states): 29 s on 16 vCPUs (AMD EPYC).", "Together these used 50 vCPU-minutes."]}}